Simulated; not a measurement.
{"formula": "BN", "space_group": "R3m", "property": "Bader charges", "method": {"name": "r²SCAN+rVV10, with Bader's analysis of the density", "program": "our DFT code", "known_error": "In our tests on over 100 crystals, our DFT code's and VASP's mean charges of an element differed by 0.01 e in the median, and by about 0.3 e at most, in perchlorates, where our DFT code's match a calculation with all the electrons."}, "notes": ["A Bader charge is not an oxidation state: in a salt it's usually smaller, and in an alloy it also counts how the atoms share the space.", "Our own script averages the atoms' charges, and gives any maximum of the density on a bond between two like atoms of a non-metal or metalloid to those atoms.", "The remaining notes are on the crystal's structure and ground state.", "The gap in r²SCAN+rVV10 is typically 20 to 30% too narrow, by our tests."], "values": {"mean_charges_e": {"B": 2.3, "N": -2.3}, "mean_basin_volumes_Å3": {"B": 1.9, "N": 15.8}}, "structure": {"cell": {"a": 2.5, "c": 9.76}, "sites": [["B", "3a", 0, 0, 0], ["N", "3a", 0, 0, 0.333]], "relaxed_in": "r²SCAN+rVV10", "starting_structure": "a calculated one from the Materials Project"}, "ground_state": {"method": "r²SCAN+rVV10", "program": "our DFT code", "energy_above_hull_meV_per_atom": 0, "magnetic_order": "none"}, "notes_on_the_results": {"notes": ["The remaining notes are on the crystal's structure and ground state.", "The crystal's relaxation began in space group P1 with 2 atoms in the primitive cell, and ended within 0.03 Å of the higher symmetry of space group R3m."]}, "run_times": {"this_property": ["Our DFT code, r²SCAN+rVV10 single point with Bader charges (2 atoms, 2,250 k-points): 7 s on 4 vCPUs (Intel Xeon)."]}}